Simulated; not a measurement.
{"formula": "Tl2Co(H2P2O7)2·2H2O", "space_group": "P-1", "property": "relaxed structure and formation energy", "method": {"name": "r²SCAN+U (U = 2.3 eV on Co)", "program": "our DFT code", "known_error": "On oxides and halides with a U in our tests, it missed measured formation enthalpies by 0.03 eV per atom and volumes by 1% on average. Its competing phases and elements may have used any of our builds. Put on one zero, their energies agreed within 0.13 meV per atom in nine of ten, but about one magnetic run in fifty ended in another state."}, "notes": ["The values with spin–orbit coupling rest on a further run, with no atom moved and the spins started along c. All the others leave it out. In our tests on six compounds, our DFT code and VASP differed by 0.01 eV per atom on average in the coupling's effect on the formation energy.", "The hull is built from a list of measured and predicted phases of these elements, in the same method. Most of those were relaxed by a learned potential and then loosely by DFT, which in a few left the potential's cell as it was.", "The energies of the metals with a U, and of O₂, F₂ and Cl₂, each have a shift that is fitted to measured formation enthalpies.", "The formation energy leaves out zero-point energy, which matters with so much hydrogen.", "A label such as H1 counts that element's sites, in the structure's order.", "Our list of phases has no other structure of this formula, so none was compared.", "In our tests on oxides, the gap in r²SCAN with a U missed measured ones by 0.5 eV on average, and was about as often too wide as too narrow.", "r²SCAN+U can choose the wrong magnetic order, or give one to a crystal that really has none."], "caution": "Some of these results are doubtful; see the notes after them.", "structure": {"cell": {"a": 6.944, "b": 7.432, "c": 7.662, "alpha": 80.66, "beta": 72.16, "gamma": 84.79}, "sites": [["Tl", "2i", 0.3929, 0.7733, 0.1981], ["Co", "1a", 0, 0, 0], ["H", "2i", 0.1226, 0.1844, 0.6484], ["H", "2i", 0.1103, 0.3205, 0.7906], ["H", "2i", 0.2359, 0.4568, 0.0374], ["H", "2i", 0.4381, 0.234, 0.4196], ["P", "2i", 0.1634, 0.228, 0.2615], ["P", "2i", 0.2511, 0.6929, 0.7448], ["O", "2i", 0.0516, 0.2113, 0.7742], ["O", "2i", 0.0753, 0.738, 0.6444], ["O", "2i", 0.194, 0.1054, 0.1158], ["O", "2i", 0.2475, 0.1573, 0.4193], ["O", "2i", 0.2505, 0.4192, 0.1682], ["O", "2i", 0.226, 0.4991, 0.8429], ["O", "2i", 0.2451, 0.8347, 0.866], ["O", "2i", 0.4395, 0.7063, 0.5701]], "relaxed_in": "r²SCAN+U (U = 2.3 eV on Co)", "before_relaxation": {"source": "a calculated one from the Materials Project", "space_group": "P-1", "cell": {"a": 7.107, "b": 7.427, "c": 7.806, "alpha": 81.94, "beta": 71.79, "gamma": 88.6}, "sites": [["Tl", "2i", 0.4043, 0.794, 0.2043], ["Co", "1a", 0, 0, 0], ["H", "2i", 0.1148, 0.2026, 0.6608], ["H", "2i", 0.1204, 0.334, 0.806], ["H", "2i", 0.2336, 0.4739, 0.0399], ["H", "2i", 0.4169, 0.2378, 0.4236], ["P", "2i", 0.1462, 0.2441, 0.2683], ["P", "2i", 0.262, 0.7086, 0.7425], ["O", "2i", 0.0594, 0.2203, 0.7909], ["O", "2i", 0.0903, 0.7314, 0.6435], ["O", "2i", 0.183, 0.1122, 0.1294], ["O", "2i", 0.2188, 0.1875, 0.4305], ["O", "2i", 0.2371, 0.438, 0.1732], ["O", "2i", 0.2397, 0.5164, 0.8472], ["O", "2i", 0.2541, 0.8607, 0.8551], ["O", "2i", 0.4458, 0.7266, 0.5653]]}}, "values": {"formation_energy_eV_per_atom": -1.775, "energy_above_hull_meV_per_atom": 0, "band_gap_eV": 3.98, "gap_is_direct": true, "least_direct_gap_eV": 3.98, "density_g_per_cm3": 3.83, "volume_Å3_per_atom": 11.97, "magnetic_order": "ferromagnetic", "kind_of_order_is_decided_in_this_method": false, "net_moment_μB_per_formula_unit": 3.0, "formation_energy_with_spin_orbit_eV_per_atom": -1.762, "band_gap_with_spin_orbit_eV": 3.96, "dimensions_of_bonding": 3, "is_polar": false, "nearest_neighbours_Å": {"H–O": 0.98, "P–O": 1.5, "Co–O": 2.09, "Tl–O": 2.79}, "neighbours": {"Tl": "7 O at 2.79 to 3.22 Å [3 more O at 3.44 to 3.53 Å]", "Co": "6 O (2 at 2.09 and 4 at 2.10 Å) [CoO₆ octahedron, angles 86 to 94°]", "H1": "1 O at 0.98 Å, facing 1 O at 1.74 Å (O–H···O 175°)", "H2": "1 O at 0.98 Å, facing 1 O at 1.77 Å (O–H···O 173°)", "H3 and H4": "1 O at 1.02 to 1.03 Å, facing 1 O at 1.49 Å (O–H···O 174 to 175°)", "P1 and P2": "4 O at 1.50 to 1.62 Å", "O1": "2 H at 0.98 Å (107° apart), 1 Co at 2.10 Å and 1 Tl at 3.02 Å (Co–O–Tl 90°)", "O2": "2 P at 1.61 and 1.62 Å (128° apart)", "O3": "1 P at 1.51 Å, 1 Co at 2.09 Å (P–O–Co 134°) and 2 Tl at 2.79 and 3.22 Å", "O4": "1 H at 1.49 Å (bonded to another atom) and 1 P at 1.50 Å", "O5 and O8": "1 H at 1.02 to 1.03 Å, 1 P at 1.56 to 1.57 Å and 1 Tl at 2.92 to 2.96 Å (P–O–Tl 121 to 150°)", "O6": "1 H at 1.49 Å (bonded to another atom), 1 P at 1.51 Å and 1 Tl at 3.15 Å (P–O–Tl 120°)", "O7": "1 P at 1.50 Å, 1 Co at 2.10 Å (P–O–Co 130°) and 1 Tl at 2.98 Å"}, "shortest_distances_of_other_pairs_Å": {"Tl–Co": 3.67}, "lowest_mixture_of_other_formulas": [{"formula": "TlH2PO4", "space_group": "P2_1/c", "share_of_atoms": 0.516, "formation_energy_eV_per_atom": -1.741, "structure_is_from": "the Materials Project"}, {"formula": "CoH2P2O7", "space_group": "C2/c", "share_of_atoms": 0.258, "formation_energy_eV_per_atom": -1.972, "structure_is_by_analogy": true}, {"formula": "Co(H2PO4)2·2H2O", "space_group": "P2_1/c", "share_of_atoms": 0.226, "formation_energy_eV_per_atom": -1.61, "structure_is_from": "the Materials Project"}], "energy_above_that_mixture_meV_per_atom": -4}, "notes_on_the_results": {"notes": ["DFT reaches this structure both by itself and after a learned potential has taken the relaxation's first steps. No distortion of lower symmetry was looked for, except any that an order of spins or orbitals brings, so the crystal may be unstable against one.", "Another state ties with parallel spins, which are shown by convention.", "The lowest orders that were compared lie within 1 meV per magnetic atom of each other, so in this method the crystal would order only below about 10 K, if at all, unless other pairs of spins couple more strongly.", "Through its 7 O, Tl shares a face with 1 Co, an edge with 1 Tl, and corners with 1 Co and 6 P. Through its 6 O, Co shares faces with 2 Tl, and corners with 2 Tl and 4 P. Through its 4 O, each P shares corners with 3 Tl, 1 Co and 1 P (P–O–P 128°).", "The formation energy is relative to hcp Tl, Co's fitted energy, H₂ molecules, black P (measured enthalpies usually start from red P or else from white P, which lies higher) and O₂'s fitted energy.", "The relaxed crystal is itself among the listed phases, one from the Materials Project, and the Materials Project or the COD lists a sample in its space group.", "The magnetic order is undecided, since the lowest states are too close to rank with confidence.", "Occupations of the d shells' natural orbitals, out of 1 for each spin, with U = 2.3 eV on Co: Co, majority 1.00 × 4, 0.99 and minority 1.00 × 2, 0.10, 0.09, 0.03.", "The electrons with a U may settle in several states, and this is the lowest that a search found in this cell.", "The band gap is direct, at the zone-boundary point k = (0, 0.5, 0.5). Both edges of the gap belong to the minority spin. Here k is in the reciprocal axes of the conventional cell."]}, "run_times": {"relaxation_and_ground_state": ["The learned potential PET-OMat, first guess at the structure, which DFT may not use (31 atoms): 18 s on 4 vCPUs (AMD EPYC).", "Our DFT code, r²SCAN+U single point, 22 runs: from 8 s (31 atoms, 36 k-points, light settings) to 53 s (31 atoms, 36 k-points, spin-polarised) on 16 vCPUs (AMD EPYC), summing to 7.4 min.", "Our DFT code, r²SCAN+U search for the lowest filling of the orbitals, 3 runs (31 atoms, 8 k-points, spin-polarised, light settings): 31 s to 4.6 min each on 4 vCPUs (AMD EPYC), summing to 8.2 min.", "Our DFT code, r²SCAN+U relaxation, 6 runs (spin-polarised): from 21 s (31 atoms, 36 k-points, 2 steps) to 71 s (62 atoms, 60 k-points, 2 steps) on 16 vCPUs (AMD EPYC), summing to 4.5 min.", "Our DFT code, r²SCAN+U single point with band energies, 3 runs (31 atoms, spin-polarised): from 24 s (3×3×3 k-mesh, bands at 16 k-points) to 63 s (120 k-points, bands at 126 k-points) on 16 vCPUs (AMD EPYC), summing to 2.0 min.", "Our DFT code, r²SCAN+U+SOC single point with band energies (31 atoms, 3×3×3 k-mesh, bands at 16 k-points): 3.0 min on 16 vCPUs (AMD EPYC).", "Together these used 5.1 vCPU-hours."]}}